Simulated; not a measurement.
{"formula": "K2WOCl5", "space_group": "I4mm", "property": "refractive index and optical absorption", "method": {"name": "r²SCAN+U+rVV10 by independent particles, moved to HSE06's gap, without excitons, local fields, phonons or spin–orbit coupling", "program": "dft", "known_error": "We have no test on magnets, and in our tests on 54 other crystals with direct gaps over 1.2 eV, it missed the refractive index measured below the gap by 3% on average."}, "notes": ["In a magnet one shift for all transitions is crude, and those within an ion's own shell, which colour many such crystals, are missing. If p, d or f levels of W form a band edge, spin–orbit coupling mixes them, which can brighten a weak or forbidden transition, though not one that parity forbids, and can shrink the spread between polarisations.", "Spin–orbit coupling, which is left out, may change the gap and this spectrum.", "The onsets share the error of HSE06's gap. In our one test on a magnet of a 4d or 5d metal HSE06's gap was about 2 eV wider than the measured one, and in 44 magnetic insulators of 3d metals it missed by 0.7 eV on average.", "The remaining notes are on the crystal's structure and ground state.", "The magnetic orders were compared without spin–orbit coupling, which is strong on W, and can change which is lowest.", "r²SCAN+U+rVV10 can choose the wrong magnetic order, or give one to a crystal that really has none.", "A U can give moments to a compound with one d electron that really has none, as it does the metal SrVO₃, and VO₂, whose ions really pair."], "caution": "Some of these results are doubtful; see the notes after them.", "values": {"refractive_index_at_long_wavelengths": 1.88, "electronic_permittivity": 3.53, "refractive_index_at_589_nm": 1.95, "refractive_index_at_589_nm_by_polarisation": {"across c": 1.93, "along c": 1.98}, "birefringence_at_long_wavelengths": 0.037, "birefringence_at_589_nm": 0.041, "abbe_number": 15, "onset_of_direct_absorption_at_1_per_μm_eV": 3.12, "onset_above_band_gap_eV": 0.39, "onset_of_direct_absorption_at_10_per_μm_eV": 3.17, "direct_absorption_at_589_nm_per_μm": 0, "efficiency_of_an_ideal_solar_cell_0.5_μm_thick_by_direct_absorption_percent": 3.1}, "structure": {"cell": {"a": 6.925, "c": 9.291}, "sites": [["K", "4b", 0, 0.5, 0], ["W", "2a", 0, 0, 0.2273], ["O", "2a", 0, 0, 0.0436], ["Cl", "2a", 0, 0, 0.4976], ["Cl", "8c", 0.2442, 0.2442, 0.2522]], "relaxed_in": "r²SCAN+U+rVV10 (U = 3 eV on W)", "starting_structure": "a calculated one from the Alexandria database"}, "ground_state": {"method": "r²SCAN+U+rVV10", "program": "dft", "energy_above_hull_meV_per_atom": 0, "magnetic_order": "antiferromagnetic"}, "notes_on_the_results": {"notes": ["Every transition is moved down by 0.25 eV, which makes the least direct gap 2.78 eV, as in HSE06. The band gap in HSE06 is 2.73 eV, and without phonons nothing is absorbed between the two.", "The transition across r²SCAN+U+rVV10's least direct gap is forbidden or nearly so: its Kane energy 2|p|²/m is under 0.01 eV. The first transition at that point whose mean Kane energy is 1 eV or more lies 2.01 eV higher.", "Direct absorption that is under 1 per μm, but can still matter in a thick piece, begins at the least direct gap of 2.78 eV.", "Some polarisation reaches 1 per μm at 3.11 eV, and at 3.20 eV all of them do, a spread of 0.09 eV. By axis, it is first reached at 3.11 eV across c and 3.20 eV along c.", "Up to 10 eV, the mean ε₂, smoothed by 0.1 eV, has 5 peaks, of which the lowest in energy and the most prominent are 0.54 at 3.2 eV, 2.5 at 4.6 eV, 4.0 at 7.5 eV and 4.2 at 9.3 eV.", "Sunlight (AM1.5G) offers 3.7 mA/cm² above the band gap of 2.73 eV, of which a film 500 nm thick on a mirror, with no reflection at its front, absorbs 1.4 by direct transitions. With only the radiative loss of a perfect absorber with that gap, a film's efficiency would be 3.1%.", "The order of its spins splits polarisations that the given structure makes alike, so the spread of the onsets is unsure, and the birefringence may owe something to that order.", "The remaining notes are on the crystal's structure and ground state.", "The gap in r²SCAN+U+rVV10 may be too narrow, but a U on Mo or W can also open a gap in a crystal that is really a metal."]}, "run_times": {"this_property": ["HSE06 single point with band energies, 2 runs (18 atoms, 16 k-points, bands at 4 k-points, spin-polarised): 39 to 47 s each on 16 vCPUs (AMD EPYC).", "PBEsol+U single point, 2 runs (18 atoms, 8 k-points, spin-polarised): 11 to 12 s each on 4 vCPUs (Intel Xeon).", "PBEsol+U search for the lowest filling of the orbitals (18 atoms, 8 k-points, spin-polarised, light settings): 22 s on 4 vCPUs (Intel Xeon).", "r²SCAN+U+rVV10 single point with independent-particle optics (18 atoms, 96 k-points, 24-point k-mesh for the optics, 165 bands, k·p interpolation between the k-points, spin-polarised): 67 s on 16 vCPUs (AMD EPYC).", "r²SCAN+U+rVV10 single point with independent-particle optics (18 atoms, 96 k-points, 1 k-point for the optics, 46 empty bands, spin-polarised): 67 s on 16 vCPUs (AMD EPYC).", "Together these used 62 vCPU-minutes."]}}